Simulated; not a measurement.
{"formula": "V2Cr8Fe", "space_group": "C2/m", "property": "magnetic ground state among collinear orders", "method": {"name": "r²SCAN", "program": "dft", "known_error": "On metals of V to Ni other than oxides and halides in our tests, it told rightly whether a magnet has a net moment or is an antiferromagnet in 82 of 96, made strong magnets' net moments 14% too large on average, and gave moments to 13 of 22 that have no magnetic order. Its competing phases and elements may have used any of our builds. Put on one zero, their energies agreed within 0.13 meV per atom in nine of ten, but about one magnetic run in fifty ended in another state."}, "notes": ["The moments are spins alone, and a site's is that within a sphere whose radius is about 0.4 of its atom's shortest bond.", "A label such as Cr1 counts that element's sites, in the structure's order.", "r²SCAN puts the magnetic metals Cr, Fe and Co too low in energy beside many of their compounds, so one that has been made can seem unstable, most of all where that element is among its competing phases.", "Plain r²SCAN's moments in the antiferromagnetic metals that we tested were about right where the measured ones are large, but 1 to 2 μB too high where those are about 2 μB or less. Plain r²SCAN also gives moments, small or large, to many metals that have no magnetic order."], "caution": "Some of these results are doubtful; see the notes after them.", "values": {"magnetic_order": "antiferromagnetic", "kind_of_order_is_decided_in_this_method": true, "net_moment_μB_per_formula_unit": 0.0, "site_moments_μB": {"V": [1.49, -1.49], "Cr1": [2.25, -2.25], "Cr2": [2.26, -2.26], "Cr3": [2.17, -2.17], "Cr4": [2.34, -2.34], "Fe": [2.78, -2.78]}, "list_of_orders": [{"order": "the ground state's order (spins opposed in all of the Cr1–Cr4 pairs at 2.51 Å and all of the Cr3–V pairs at 2.55 Å)", "energy_meV_per_magnetic_atom": -95}, {"order": "spins opposed in all of the Cr1–Cr4 pairs at 2.51 Å and none of the Cr3–V pairs at 2.55 Å (0.6 μB on V)", "energy_meV_per_magnetic_atom": 0}, {"order": "spins opposed in all of the Cr1–Cr4 pairs at 2.51 Å and none of the Cr3–V pairs at 2.55 Å (0.5 μB on V and 0.6 μB on Fe)", "energy_meV_per_magnetic_atom": 11.0}]}, "structure": {"cell": {"a": 14.998, "b": 2.954, "c": 6.618, "beta": 105.76}, "sites": [["V", "4i", 0.2734, 0, 0.3624], ["Cr", "4i", 0.0902, 0, 0.4512], ["Cr", "4i", 0.1806, 0, 0.9068], ["Cr", "4i", 0.3629, 0, 0.8212], ["Cr", "4i", 0.4561, 0, 0.2747], ["Fe", "2a", 0, 0, 0]], "relaxed_in": "r²SCAN", "starting_structure": "a calculated one from the Alexandria database"}, "ground_state": {"method": "r²SCAN", "program": "dft", "energy_above_hull_meV_per_atom": 97}, "notes_on_the_results": {"notes": ["By their coarse meshes of k-points, the list's energies can be several meV off.", "Spins are opposed in all of the Cr1–Cr4 pairs at 2.51 Å and in all of the Cr2–Cr3 pairs at 2.55 Å. The spins form alternating (010) layers, 1.5 Å apart.", "This is the lowest state found from 79 collinear starts. The list's distances and energies, per V or Cr or Fe atom, are from rougher runs with fewer k-points, on one structure close to the final one. With the two compared states relaxed and with the full k-points, this state lies 80 meV per V or Cr or Fe atom below the state that parallel spins led to. Some spins of a parallel start turned over by themselves, so there is no relaxed parallel state to compare with."]}}